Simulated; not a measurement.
{"formula": "C13H15F3N2OS", "space_group": "P2_1", "property": "effective masses", "method": {"name": "r²SCAN+rVV10 without spin–orbit coupling or phonons, as the bare bands' conductivity masses, averaged over each edge's carriers at 300 K", "program": "The DFT code and BoltzTraP2 26.3.1"}, "notes": ["A carrier's mass is the harmonic mean over directions.", "The distance to the next band is the least at one k-point, among the states within 0.1 eV of the edge.", "A density-of-states mass gives the effective density of states at 300 K, and can lie under the conductivity mass where a band isn't parabolic.", "Values are capped at 50 mₑ. A heavier mass is only rough, and the interpolation's noise can make it far too light.", "Coordinates of k are in the reciprocal axes of the conventional cell.", "The remaining notes are on the crystal's structure and ground state.", "In a crystal of molecules, the gap in r²SCAN+rVV10 was typically 35 to 45% narrower than by G₀W₀ in our tests."], "structure": {"cell": {"a": 9.133, "b": 7.669, "c": 10.153, "beta": 90.95}, "sites": [["C", "2a", 0.0081, 0, 0.2986], ["C", "2a", 0.1587, 0.9512, 0.2631], ["C", "2a", 0.1852, 0.768, 0.3262], ["C", "2a", 0.1914, 0.8934, 0.8247], ["C", "2a", 0.227, 0.215, 0.4041], ["C", "2a", 0.2695, 0.08, 0.3215], ["C", "2a", 0.2818, 0.0356, 0.891], ["C", "2a", 0.2966, 0.1938, 0.8011], ["C", "2a", 0.3316, 0.3296, 0.4552], ["C", "2a", 0.4169, 0.0589, 0.2916], ["C", "2a", 0.4315, 0.973, 0.9393], ["C", "2a", 0.4782, 0.3086, 0.425], ["C", "2a", 0.4791, 0.6721, 0.6562], ["H", "2a", 0.0758, 0.9296, 0.8193], ["H", "2a", 0.0999, 0.846, 0.0796], ["H", "2a", 0.1127, 0.2329, 0.4282], ["H", "2a", 0.2009, 0.7688, 0.8758], ["H", "2a", 0.1912, 0.2323, 0.7591], ["H", "2a", 0.2288, 0.8757, 0.7241], ["H", "2a", 0.2971, 0.4346, 0.5188], ["H", "2a", 0.3433, 0.306, 0.8534], ["H", "2a", 0.3691, 0.1604, 0.7203], ["H", "2a", 0.3649, 0.6526, 0.6789], ["H", "2a", 0.4215, 0.8586, 1.0022], ["H", "2a", 0.4503, 0.9542, 0.2275], ["H", "2a", 0.4409, 0.8985, 0.535], ["H", "2a", 0.4899, 0.0747, 0.9943], ["H", "2a", 0.4974, 0.9381, 0.8544], ["O", "2a", 0.0327, 0.1689, 0.9849], ["N", "2a", 0.1112, 0.5355, 0.6778], ["N", "2a", 0.1742, 0.9323, 0.1208], ["S", "2a", 0.1821, 0.1228, 0.0347], ["F", "2a", 0.0827, 0.6539, 0.2866], ["F", "2a", 0.1791, 0.7798, 0.4578], ["F", "2a", 0.3153, 0.703, 0.2948]], "relaxed_in": "r²SCAN+rVV10", "starting_structure": "a measured one from the Crystallography Open Database"}, "values": {"electron_mass_mₑ": 27, "electron_masses_by_direction_mₑ": {"along b": 16, "at 17° from the normal to the ab plane": 32, "at 17° from a": "over 50"}, "electron_density_of_states_mass_mₑ": 14, "effective_density_of_conduction_states_at_300_K_per_cm3": 1.3e+21, "conduction_bottom_at": "zone-boundary point k = (0.5, 0, −0.5)", "distance_to_the_next_conduction_band_eV": 0.0, "hole_mass_mₑ": 15, "hole_masses_by_direction_mₑ": {"normal to the bc plane": 9.7, "along b": 12, "along c": "over 50"}, "hole_density_of_states_mass_mₑ": 10, "effective_density_of_valence_states_at_300_K_per_cm3": 8e+20, "valence_top_at": "Γ", "distance_to_the_next_valence_band_eV": 0.0}, "ground_state": {"method": "r²SCAN+rVV10", "program": "dft", "energy_above_hull_meV_per_atom": 291, "magnetic_order": "none"}, "notes_on_the_results": {"notes": ["Electrons, whose edge lies at the zone-boundary point k = (0.5, 0, −0.5): 16.2 mₑ along b, 31.5 at 17° from the normal to the ab plane and 51 at 17° from a, with a harmonic mean of 26.6. Their density-of-states mass, with all bands and valleys, is 14.0 mₑ. At the edge's own wavevector, the next band lies 0.13 eV higher. Among the states within 0.1 eV of the edge, that vertical distance falls to zero.", "Holes, whose edge lies at Γ: 9.74 mₑ normal to the bc plane, 12.3 along b and 83 along c, with a harmonic mean of 15.3. Their density-of-states mass, with all bands and valleys, is 10.0 mₑ. At the edge's own wavevector, the next band lies 0.18 eV lower. Among the states within 0.1 eV of the edge, that vertical distance falls to zero.", "The remaining notes are on the crystal's structure and ground state.", "Its volume ends 7% smaller than in the measured structure from which it began. The calculation leaves out thermal and zero-point expansion."], "on_the_method": {"known_error": "We have no test on crystals of molecules or on bands as narrow as its electrons' and holes', whose masses depend strongly on the functional, and whose real carriers often hop as small polarons."}}, "run_times": {"this_property": ["r²SCAN+rVV10 single point with band energies, 6 runs (70 atoms, 18 k-points): from 11 s (bands at 2 k-points) to 3.0 min (bands at 320 k-points) on 16 vCPUs, summing to 8.6 min.", "BoltzTraP2, band interpolation and Boltzmann transport (70 atoms, 6 bands, 249 irreducible k-points): 4 s on 4 vCPUs (AMD EPYC).", "Together these used 2.3 vCPU-hours."]}}